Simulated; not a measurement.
{"title": "Selective deposition: HfCl₄ [hafnium tetrachloride] on a layer of the inhibitor hexyne [3-hexyne] on bare cubic TaN(100), distorted", "layer": {"each_molecule_binds_by": "hexyne → C₆H₉* + ½ H₂", "molecules_in_the_full_cell": 5, "molecules_per_nm2": 3.2, "note": "The layer is taken as given here, whether or not it would form and last at a process's temperature."}, "notation": "A star marks what is bound to the surface, and an inhibitor's group is written as its formula in square brackets.", "series": [{"series": "Selective deposition: HfCl₄ [hafnium tetrachloride] on a layer of hexyne [3-hexyne] on each surface", "what_changes": "the surface"}, {"series": "Selective deposition: each precursor on a layer of hexyne [3-hexyne] on bare cubic TaN(100), distorted", "what_changes": "the precursor"}, {"series": "Selective deposition: HfCl₄ [hafnium tetrachloride] on a layer of each inhibitor on bare cubic TaN(100), distorted", "what_changes": "the inhibitor"}], "method": {"slab": "The slab was cut from the bulk crystal, with 3 atomic layers. The lowest is held at the bulk's places. The best arrangements from annealing with the learned potential PET-MAD-S were at most 0.01 eV lower in DFT. Learned potentials proposed the layer's packing. For this record DFT relaxed all but the 32 held atoms of the slab's 171 (Ta₄₈C₃₀H₄₅N₄₈), in a periodic cell of 12.41 by 12.41 Å at 90° (1.54 nm²) that is 27.5 Å high. Those atoms and that height are the full layer's.", "dft": "Plane-wave PAW DFT, with a cutoff of 510 eV (around which the plane waves fade out), a 3×3 mesh of k-points centred on Γ, Gaussian smearing of 0.2 eV and a dipole correction. Each gas is one molecule in a box, at the same cutoff. Structures were converged on r²SCAN+rVV10's own forces, to 0.05 eV/Å, or at worst 0.1, unless a doubt says otherwise, by our optimiser, in which a learned potential only chooses the next point. Each energy is then a single point with a search for lower electronic states, magnetic ones included. The values in optB88-vdW and rev-vdW-DF2 are such single points on r²SCAN+rVV10's structures, and not those methods' own minima or saddles.", "search": "The structures were proposed by the potential PET-MAD (PET-MAD-S 1.6, learned from r²SCAN without spin), with D3(BJ) added. It would flatten this face, so its forces on the face's atoms were shifted to vanish at the clean slab's structure in DFT. For binding, the whole precursor was dropped on the layer from up to 32 starts, and the lowest were briefly annealed with the layer. A reaction's own start counts as bound too, unless the potential's way in to it has a hump that would hinder it. A lower start behind such a hump is noted, or listed as a reaction if it binds by over 1.8 eV. Each search's energies count from the lowest, in DFT, of a few forms of the layer alone, among them any lower one that it had itself made. These reactions were searched, unless a note says otherwise: the sort that is fastest on the clean face and up to two others, at the roomiest places that the layer leaves, and the likeliest of a few sorts of attack on the inhibitor. For each, the precursor was lowered into the layer from up to 32 starts, held with its bonds half made, and annealed. The lowest structures were climbed to saddles, or scanned along those bonds. Where the top was low, the precursor was also drawn back out by stages, to look for a higher point on its way in. DFT then converged the best path's top and its products, but didn't follow the path between them. A saddle has a negative curvature in DFT along the reacting bonds, and may have soft unstable motions besides. Where none was reached, the top is a structure that springs held, without the springs' energy, which can lie above or below the true saddle. Where the way in has a top too, the values are for the one whose free energy at 500 K is estimated to be higher, and each rate takes whichever is higher by its own method and temperature. A second learned potential also annealed some of the best structures, and its structure is used where DFT found that clearly lower. A lower pose or path, or another reaction altogether, may exist.", "states": "All of these are r²SCAN+rVV10's, unless a key names another method. An atom's number is its place in the cell, and a bonded neighbour is any atom within about 1.3 times the sum of the covalent radii, which at a saddle can be a mere contact. Energies count from the surface before the step, with any arriving gas far away. Atoms' moments are Hirshfeld's. The dipole is the whole cell's, and is positive where its positive end is on top. The room above a site is the mean distance to the inhibitors' nearest heavy atom from points 1.5, 3 and 4.5 Å above it, each counted up to 6 Å. Positions are those of the precursor and the atoms that hold it, with the vacuum along +z.", "rates": "Rates are by transition-state theory, from each named method's energies on r²SCAN+rVV10's structures, with a value for each temperature. The spread is the range of the methods' logarithms. rev-vdW-DF2 and optB88-vdW are close kin, so their agreement shows little. Gases are ideal, with their translation, rigid rotation, symmetry number and spin. Vibrations from the clean face are r²SCAN+rVV10's harmonic ones for the same sort of state without the inhibitor, so they leave out any entropy that crowding takes. Estimated vibrations come from a rule of ours, which turns a gas's rigid motions into soft vibrations and is fitted to calculated ones, so their prefactors are only typical ones. On 919 calculated states, most of them outside that fit, it misses the free energy's thermal part by 12% on average (about 13-fold in a rate at 280 °C), and by far more with bulky ligands, so it's shifted to match a like calculated state where there is one. Every site is taken to cover 0.2 nm², to match the calculated one, to ignore its neighbours and to trap each molecule that strikes it while it's empty. Desorption follows from that by detailed balance. “At once” marks a constant over kT/h, about 10¹³ s⁻¹, where this theory fails and no spread is given. A reaction's rate is how fast an unreacted site is converted for good, if that were its only reaction. A product can fall back until its by-product leaves, or until a further step uses it up, which is assumed to take a second. Only the time that a site spends unreacted is counted, so a rate can exceed that step's. The rate includes the wait for a molecule, so it can't exceed the collisions, and methods that all reach that limit may still differ on the barrier. Tunnelling, other conformers and a weakly bound molecule's free gliding are left out, so the spread isn't the whole error. These are single steps on an ideal face, and not rates of growth."}, "known_errors": ["This method's transition states missed our check against measurements: r²SCAN+rVV10 put 18 of 19, mostly of small molecules on silicon and metals, lower against the gas than experiments do, and was off by 0.38 eV on average (76% of their mean size, or 3.7 decades in a rate at 250 °C), and rev-vdW-DF2 by 0.30 eV (59%). A second check judged r²SCAN+rVV10's mean errors by pass marks that we fixed beforehand. Its measurements are mostly of small molecules, and its desorptions mostly of weakly bound ones, near 200 K. The 55 free-energy barriers to desorption from metals were 22% off, mostly too high, which passes, but is no better than guessing one value for all (rev-vdW-DF2 was 30% off, mostly too low, and misses). Without Au and Ag r²SCAN+rVV10's error is 32%, which would miss. The 31 on bare oxides and graphite were 18% off, which passes (rev-vdW-DF2 was 29% off, and misses). The 20 prefactors of desorption were 1.5 decades off, mostly too high, which only just passes, but is no better than guessing one value for all. The 16 free-energy barriers to a first reaction on metals were 26% off, mostly too low, which misses (rev-vdW-DF2 was 26% off, mostly too low, and misses). The 14 free-energy barriers to a layer's decomposition on metals were 51% off, mostly too high, which misses, and is no better than guessing one value for all (rev-vdW-DF2 was 50% off, and misses). The worst was four times too high, in a perfect layer that left its fragments no free site, and 3 more layers gave no value. The 10 chances that a precursor reacts at a collision were 4.2 decades off, too high in 8, which misses, and is no better than guessing one value for all (rev-vdW-DF2 was 4.0 decades off, too high in 8, and misses). About half of those references are our estimates from the dose that saturates a face, whereas the calculation is for its best site. The 12 chances that H₂ or CH₄ reacts at a collision with a metal were 1.6 decades off, too high in 12, which passes (rev-vdW-DF2 was 1.0 decades off, too high in 10, and passes). The 43 full layers' densities were 27% off, which misses. On metals the outcome was right for 42 of 43 molecules that react on heating, and 18 of 27 that leave whole, which misses. Another 5 of its slowest cases hadn't ended. No rate was checked for a precursor of Mo, Ru or Hf, on a native oxide, or for any precursor on a layer.", "The layer is one packing in a small periodic cell, on an ideal slab, and a missing molecule repeats in every cell. A real layer has a range of gaps, and boundaries and dirt, and can spread aside to make room. A co-reactant can also change it, as by hydrolysing a silane's remaining ligands. So these numbers don't say whether a real film grows. No barrier in a layer has been checked against a measurement.", "Forty cases on layers were searched again, from another seed and with twice the effort. In r²SCAN+rVV10, 76 bound states moved by 0.06 eV on average (5% of the binding), and three were lower by 0.2 to 0.9 eV. 126 reactions' tops moved by 0.15 eV (13% of their mean distance from the gas's level): 12 were lower by 0.2 to 1.3 eV, and 14 higher by 0.2 to 1.0. So the fastest rate at 250 °C moved over a hundredfold on 17 of 75 faces. Both searches share their potentials and their rules for sites, and can miss the same path.", "Outside the rates, energies are electronic ones, extrapolated to no smearing, with no zero-point, thermal or entropy terms and no spin–orbit coupling. They hold for this slab and coverage, and the slab's size wasn't varied for this case.", "These are calculated steps on ideal slabs, and no forecast of whether or where a film grows, even where the methods agree. A rule that we built on such steps called 22 of 50 published cases of selective deposition rightly (44%), where always saying “no selectivity” gets 25.", "The TaN(100) slab isn't in its lowest form. The values here count from the slab as it was prepared, unless they say otherwise. We didn't test whether a state has taken a lower form.", "Our TaN(100) has only three planes, which may be too few. "], "doubts": ["Real cubic TaN has vacancies. This perfect, thin slab distorts, which lifts one top N in four and lowers the energy by about 0.17 eV for each top Ta. That pattern is this cell's, not a measured one, and an adsorbate can change it."], "on_the_full_layer": {"the_layer_alone": {"room_above_the_roomiest_site_Å": 2.5, "moments_muB": {"cell": 0.85}, "work_function_eV": 3.27, "dipole_e_Å": 0.18}, "binding": {"value": {"quantity": "adsorption energy of the whole precursor, which is negative where it binds", "eV": {"r²SCAN+rVV10": -0.5, "optB88-vdW": -0.6, "rev-vdW-DF2": -0.42}, "agreement": "The slab's 3 methods with dispersion agree on the sign, and span 0.18 eV, or 36% of r²SCAN+rVV10's value."}, "held_by": "no bond or hydrogen bond, going by distances", "shortest_distances_Å": {"its Hf to an inhibitor's H": 2.95}, "height_of_its_Hf_above_the_undisturbed_layer's_highest_heavy_atom_Å": 2.1, "bader_charge_of_the_bound_molecule_e": 0.0, "notes": ["In optB88-vdW the atoms' moments differ much from r²SCAN+rVV10's in the bound precursor and the layer alone.", "In rev-vdW-DF2 the atoms' moments differ much from r²SCAN+rVV10's in the bound precursor and the layer alone."]}, "reactions": [{"sort": "scission of its Hf–Cl bond", "equation": "HfCl₄ → HfCl₃* + Cl*"}], "not_searched": ["No attack on the inhibitor was searched, since none of the usual sorts suits it and this precursor."], "rates": {"celsius": [150, 250, 350], "gas_pressure_Pa": 10, "log10_collisions_with_a_site_per_second": [4.2, 4.1, 4.1], "the_whole_molecule": {"vibrations": "estimated", "entropy_of_adsorption_J_per_mol_K_at_250_C_and_1_bar": -164, "desorption": {"log10_prefactor_per_second_at_250_C": 16.5, "arrhenius_activation_energy_eV_at_250_C": {"r²SCAN+rVV10": 0.39, "optB88-vdW": 0.49}, "log10_rate_constant_per_second": {"r²SCAN+rVV10": [11.8, 12.7, "at once"], "rev-vdW-DF2": [12.8, "at once", "at once"], "optB88-vdW": [10.6, 11.8, 12.5], "spread": [2.2, null, null]}}, "log10_share_of_sites_taken_if_it_did_not_react": {"r²SCAN+rVV10": [-7.6, -8.6, -9.2], "rev-vdW-DF2": [-8.7, -9.4, -9.9], "optB88-vdW": [-6.5, -7.7, -8.4], "spread": [2.2, 1.7, 1.5]}}, "reactions": [{"equation": "HfCl₄ → HfCl₃* + Cl*"}]}}, "on_the_layer_with_one_molecule_missing": {"doubts": ["Some of these results are doubtful; see the notes after them."], "the_layer_alone": {"room_above_the_roomiest_site_Å": 3.4, "moments_muB": {"cell": -0.28}, "work_function_eV": 3.3, "dipole_e_Å": 0.22}, "binding": {"doubts": ["Some of these results are doubtful; see the notes after them."], "value": {"quantity": "adsorption energy of the whole precursor, which is negative where it binds", "eV": {"r²SCAN+rVV10": -1.23, "optB88-vdW": -1.15, "rev-vdW-DF2": -0.96}, "agreement": "The slab's 3 methods with dispersion agree on the sign, and span 0.27 eV, or 22% of r²SCAN+rVV10's value."}, "held_by": "bonding of its Hf to an inhibitor's C and bonding of its Cl to the face's Ta", "shortest_distances_Å": {"its Hf to an inhibitor's C": 2.16, "its Cl to the face's Ta": 2.56}, "height_of_its_Hf_above_the_undisturbed_layer's_highest_heavy_atom_Å": -0.2, "bader_charge_of_the_bound_molecule_e": -0.33, "changes_among_the_surface's_own_bonds": "Ta68–C144 parted", "notes": ["optB88-vdW's values are less sure, since the program warned of the bound precursor and the layer alone (density in vacuum).", "In optB88-vdW the atoms' moments differ much from r²SCAN+rVV10's in the bound precursor and the layer alone.", "rev-vdW-DF2's values are less sure, since the program warned of the bound precursor and the layer alone (density in vacuum).", "In rev-vdW-DF2 the atoms' moments differ much from r²SCAN+rVV10's in the bound precursor and the layer alone."], "notes_on_the_results": {"doubts": ["The whole precursor binds more strongly once it has entered between the inhibitors, which is listed as a reaction.", "The program warned of the electronic state or energy of the bound precursor (density in vacuum)."]}}, "reactions": [{"sort": "scission of its Hf–Cl bond", "equation": "HfCl₄ → HfCl₃* + Cl*", "outcome": "Its products didn't keep their bonds as DFT relaxed them."}, {"sort": "the whole precursor's entry between the inhibitors, to bind there", "equation": "HfCl₄ → HfCl₄*, between the inhibitors"}], "not_searched": ["No attack on the inhibitor was searched, since none of the usual sorts suits it and this precursor."], "rates": {"celsius": [150, 250, 350], "gas_pressure_Pa": 10, "log10_collisions_with_a_site_per_second": [4.2, 4.1, 4.1], "the_whole_molecule": {"vibrations": "estimated", "entropy_of_adsorption_J_per_mol_K_at_250_C_and_1_bar": -209, "desorption": {"log10_prefactor_per_second_at_250_C": 18.8, "arrhenius_activation_energy_eV_at_250_C": {"r²SCAN+rVV10": 1.16, "rev-vdW-DF2": 0.89, "optB88-vdW": 1.09}, "log10_rate_constant_per_second": {"r²SCAN+rVV10": [5.0, 7.6, 9.4], "rev-vdW-DF2": [8.2, 10.3, 11.6], "optB88-vdW": [5.9, 8.4, 10.0], "spread": [3.2, 2.7, 2.2]}}, "log10_share_of_sites_taken_if_it_did_not_react": {"r²SCAN+rVV10": [-0.9, -3.5, -5.4], "rev-vdW-DF2": [-4.1, -6.2, -7.6], "optB88-vdW": [-1.7, -4.3, -6.0], "spread": [3.2, 2.7, 2.2]}}, "reactions": [{"equation": "HfCl₄ → HfCl₄*, between the inhibitors"}]}, "notes_on_the_results": {"doubts": ["The program warned of the electronic state or energy of the layer alone (density in vacuum, uncompensated moments)."]}}, "run_times": ["annealing of the layer with the learned potential PET-MAD and D3(BJ), 2 runs (156 to 171 atoms): 325 to 938 s each on 16 vCPUs (AMD EPYC, Intel Xeon).", "search for the precursor's poses on the layer with the learned potential PET-MAD and D3(BJ), 2 runs (161 to 176 atoms): 628 to 801 s each on 16 vCPUs (AMD EPYC).", "search for the precursor's reaction in the layer with the learned potential PET-MAD and D3(BJ), 2 runs (161 to 176 atoms): 2,626 to 2,843 s each on 16 vCPUs (AMD EPYC, Intel Xeon).", "r²SCAN+rVV10 relaxation of a molecule in the DFT code, with the learned potential PET-MAD choosing the steps (5 atoms): 25 s on 8 vCPUs (AMD EPYC).", "r²SCAN+rVV10 single point of a molecule in the DFT code, with a search for lower electronic states (5 atoms): 30 s on 8 vCPUs (AMD EPYC).", "r²SCAN+rVV10 relaxation, with the learned potential PET-MAD choosing the steps, 4 runs (176 atoms): 636 to 2,186 s each on 32 vCPUs (AMD EPYC, Intel Xeon).", "anneals by molecular dynamics, and relaxations with a learned potential, and not DFT, 4 runs (161 to 176 atoms): 74 to 130 s each on one shared H100.", "r²SCAN+rVV10 single point, with a search for lower electronic states, 8 runs (156 to 176 atoms): 2,623 to 8,392 s each on 32 vCPUs (AMD EPYC, Intel Xeon).", "r²SCAN+rVV10 relaxation, with the learned potential PET-MAD choosing the steps, 8 runs (156 to 171 atoms): 409 to 3,765 s each on 16 vCPUs (AMD EPYC, Intel Xeon).", "r²SCAN+rVV10 search for a saddle in the DFT code, with the learned potential PET-MAD choosing the steps, 2 runs (176 atoms): 3,690 to 4,343 s each on 32 vCPUs (AMD EPYC, Intel Xeon).", "rev-vdW-DF2 single point, with a search for lower electronic states, 8 runs (156 to 176 atoms): 514 to 900 s each on 32 vCPUs (AMD EPYC, Intel Xeon).", "optB88-vdW single point, with a search for lower electronic states, 8 runs (156 to 176 atoms): 423 to 787 s each on 32 vCPUs (AMD EPYC, Intel Xeon).", "rev-vdW-DF2 single point of a molecule in the DFT code, with a search for lower electronic states (5 atoms): 24 s on 8 vCPUs (AMD EPYC).", "optB88-vdW single point of a molecule in the DFT code, with a search for lower electronic states (5 atoms): 24 s on 8 vCPUs (AMD EPYC).", "r²SCAN+rVV10 held relaxation, with the learned potential PET-MAD choosing the steps (161 atoms): 835 s on 16 vCPUs (AMD EPYC)."]}